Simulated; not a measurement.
{"formula": "Hf6Co16Ge7", "space_group": "Fm-3m", "property": "a calculation that gave no result", "of": {"calculation": "the Boltzmann equation for a magnet"}, "method": {"name": "An attempt at harmonic phonons and their coupling to each spin's electrons by linear response in PBEsol, without spin–orbit coupling, and then at the Boltzmann equation", "program": "dft"}, "notes": ["The remaining notes are on the crystal's structure and ground state.", "r²SCAN puts the magnetic metals Cr, Fe and Co too low in energy beside many of their compounds, so one that has been made can seem unstable, most of all where that element is among its competing phases.", "r²SCAN can give a metal moments that are too large, or that the real one lacks, and can choose the wrong order."], "structure": {"cell": {"a": 11.497}, "sites": [["Hf", "24e", 0.2932, 0, 0], ["Co", "32f", 0.1202, 0.1202, 0.1202], ["Co", "32f", 0.3267, 0.3267, 0.3267], ["Ge", "4a", 0, 0, 0], ["Ge", "24d", 0, 0.25, 0.25]], "relaxed_in": "r²SCAN", "starting_structure": "a calculated one from the Materials Project"}, "ground_state": {"method": "r²SCAN", "program": "dft", "energy_above_hull_meV_per_atom": 23, "magnetic_order": "antiferromagnetic"}, "notes_on_the_results": {"notes": ["No value is given. PBEsol loses or turns 70% of its moments, so the response would be of another state than the ground state's. Either state may be the real one. The calculation couldn't be completed. No larger mesh was tried, by our limits on a calculation's memory and time. The run wasn't on the structure given, but on the one to which it relaxes again in PBEsol."]}, "run_times": {"this_calculation": ["PBEsol single point (29 atoms, 3×3×3 k-mesh, spin-polarised): 44 s on 4 vCPUs (Intel Xeon).", "PBEsol single point (29 atoms, 6×6×6 k-mesh, spin-polarised): 37 s on 16 vCPUs (Intel Xeon).", "PBEsol relaxation (29 atoms, 5×5×5 k-mesh, spin-polarised, 7 steps): 1.9 min on 16 vCPUs (Intel Xeon).", "PBEsol DFPT electron–phonon coupling with its ground state and Boltzmann resistivity, stopped by an error (29 atoms, 108 k-points, 4-point q-mesh, spin-polarised): 2.5 h on 60 vCPUs (Intel Xeon).", "Together these used 148 vCPU-hours."]}}